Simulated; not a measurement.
{"formula": "CaMg2N2", "space_group": "P-3m1", "property": "surface energy and band edges", "of": {"face": "(1 0 -1 2)", "termination": "N, with Mg at 0.32 Å beneath it as cut"}, "method": {"name": "r²SCAN on a slab, with HSE06 for the band edges that are marked so", "program": "dft", "known_error": "In our tests on ten faces, ionisation energies were on average 0.4 eV off in HSE06 and 0.8 in r²SCAN, and up to 1.1 and 1.7 too low (MgO), and seven faces' affinities 0.3 and 0.4 eV off on average, and up to 0.9 and 1.2; the surface energy is untested."}, "notes": ["The band edges are the crystal's own, and leave out the face's states in the gap.", "The cut breaks 13.2 Mg–N (2.11 to 2.26 Å) and 6.6 Ca–N (2.60 Å) bonds per nm², for the two new faces together.", "The slab is bare and stoichiometric. A learned potential (PET-OMat) chose its cut and starting positions, from which r²SCAN relaxed it, with its middle held. A reconstruction may have been missed.", "The remaining notes are on the crystal's structure and ground state.", "The gap in r²SCAN is typically 20 to 30% too narrow, by our tests."], "structure": {"cell": {"a": 3.53, "c": 6.056}, "sites": [["Ca", "1a", 0, 0, 0], ["Mg", "2d", "1/3", "2/3", 0.3598], ["N", "2d", "1/3", "2/3", 0.7331]], "relaxed_in": "r²SCAN", "starting_structure": "a calculated one from the Materials Project", "slab": {"atoms": 45, "thickness_A": 19.4, "surface_cell": {"a": 3.53, "b": 8.61, "gamma": 90.0}}}, "values": {"surface_energy_J_per_m2": 1.36, "ionisation_energy_eV": 3.98, "electron_affinity_eV": 1.21, "ionisation_energy_hse06_eV": 4.3, "electron_affinity_hse06_eV": 1.04, "gap_at_face_eV": 1.4, "filled_surface_states_above_valence_top_eV": 0.18, "empty_surface_states_below_conduction_bottom_eV": 1.18, "tensile_surface_stress_averaged_over_directions_N_per_m": 0.6, "outer_atoms_move_out_from_slab_middle_A": {"N": -0.26}}, "ground_state": {"method": "r²SCAN", "program": "dft", "energy_above_hull_meV_per_atom": 0, "magnetic_order": "none"}, "notes_on_the_results": {"notes": ["Another cut of this face gives 1.25 J/m²."]}, "run_times": {"this_property": ["The learned potential PET-OMat, first guess at the structure, which DFT may not use (5 atoms): 9 s on 4 vCPUs (Intel Xeon).", "The learned potential PET-OMat, screening and relaxations of candidate slabs, 3 runs (at most 128 atoms): from 25 s (1 face) to 2.5 min (12 faces) on 16 vCPUs, summing to 3.5 min.", "r²SCAN relaxation in a fixed cell, 2 runs (25 k-points, cell with vacuum): 5 s (15 atoms, 4 steps) and 9 s (20 atoms, 2 steps) on 4 vCPUs (AMD EPYC).", "r²SCAN relaxation in a fixed cell, 6 runs (cell with vacuum): from 13 s (40 atoms, 15 k-points, 3 steps) to 52 s (90 atoms, 6 k-points, 5 steps) on 16 vCPUs (AMD EPYC), summing to 2.3 min.", "r²SCAN single point, 11 runs: from 3 s (5 atoms, 144 k-points) to 30 s (30 atoms, 18 k-points, cell with vacuum) on 4 vCPUs, summing to 2.3 min.", "r²SCAN single point, 5 runs (cell with vacuum): from 15 s (40 atoms, 18 k-points) to 42 s (60 atoms, 9 k-points) on 16 vCPUs, summing to 2.2 min.", "r²SCAN single point with band energies, 3 runs: from 4 s (5 atoms, 144 k-points, bands at 1 k-point) to 26 s (20 atoms, 36 k-points, bands at 19 k-points, cell with vacuum) on 4 vCPUs (AMD EPYC), summing to 36 s.", "r²SCAN single point with band energies, 3 runs (cell with vacuum): from 28 s (40 atoms, 18 k-points, bands at 31 k-points) to 79 s (90 atoms, 9 k-points, bands at 20 k-points) on 16 vCPUs (AMD EPYC), summing to 2.4 min.", "HSE06 single point with band energies (5 atoms, 196 k-points, bands at 2 k-points): 12 s on 16 vCPUs (Intel Xeon).", "HSE06 single point, 4 runs (cell with vacuum): from 28 s (15 atoms, 16 k-points) to 55 min (60 atoms, 4 k-points) on 16 vCPUs (AMD EPYC), summing to 63 min.", "Together these used 20 vCPU-hours.", "These runs were for 4 cuts of its faces together."]}}